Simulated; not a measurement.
{"formula": "Ce5Am3N8", "space_group": "R-3m", "property": "relaxed structure and formation energy", "method": {"name": "r²SCAN", "program": "dft", "known_error": "On compounds of Pa to Cm in our tests, with or without rVV10, it missed over 50 measured formation enthalpies by 0.07 to 0.08 eV per atom and 147 volumes by 2.2% on average."}, "notes": ["DFT took every step of the relaxation. No distortion of lower symmetry was looked for, except any that an order of spins or orbitals brings, so the crystal may be unstable against one.", "The hull is built from a list of measured and predicted phases of these elements, in the same method. Most of those were relaxed by a learned potential and then loosely by DFT, which in a few left the potential's cell as it was.", "In our tests the cohesive energies of Th to Cm missed by up to 1 eV per atom.", "The density takes Am's mass number as 243.", "The states at the Fermi level are averaged over about 0.1 eV.", "A label such as Ce1 counts that element's sites, in the structure's order.", "The formation energy is relative to fcc Ce, distorted double hcp Am (antiferromagnetic in r²SCAN, unlike the real metal) and N₂ molecules.", "Our list of phases has no other structure of this formula, so none was compared.", "Nearly all the compounds of Am from which the hull is built are copies of like elements' compounds, so a missing competing phase is likelier than usual.", "r²SCAN leaves the 4f electron of trivalent Ce at the Fermi level, which can make an insulator a metal. A partly filled 4f shell has several states in r²SCAN, and a calculation can end in one that is up to 0.1 eV per atom above the lowest.", "A partly filled 5f shell has several states in r²SCAN, and a calculation can end in one that is up to 0.1 eV per atom above the lowest, with another gap and another ranking of the magnetic orders. In our tests, r²SCAN's volumes for metals with moments on americium ran from 4 to 15% too large. In our tests against measurement, r²SCAN bound trivalent americium too weakly, by about 0.8 eV for each Am atom, and tetravalent by 0.4. So it can make americium divalent where it really isn't.", "The moments on americium are the spins alone, without the orbital moment. In trivalent americium, the usual kind, the orbital moment cancels the spin, so americium may really have no moment.", "Americium has no stable isotope, so this crystal is radioactive.", "r²SCAN can give a metal moments that are too large, or that the real one lacks, and can choose the wrong order.", "The moment on Ce is the spin alone, without the orbital moment, which opposes the spin and is usually larger."], "caution": "Some of these results are doubtful; see the notes after them.", "structure": {"cell": {"a": 7.141, "c": 17.502}, "sites": [["Ce", "3a", 0, 0, 0], ["Ce", "3b", 0, 0, 0.5], ["Ce", "9d", 0.5, 0, 0.5], ["Am", "9e", 0.5, 0, 0], ["N", "6c", 0, 0, 0.2479], ["N", "18h", 0.163, 0.837, 0.0854]], "relaxed_in": "r²SCAN", "before_relaxation": {"source": "a guess, made by putting other elements into another crystal's structure, with its cell estimated from like compounds, by learned potentials and a fit to DFT's volumes", "space_group": "R-3m", "cell": {"a": 7.12, "c": 17.445}, "sites": [["Ce", "3a", 0, 0, 0], ["Ce", "3b", 0, 0, 0.5], ["Ce", "9d", 0.5, 0, 0.5], ["Am", "9e", 0.5, 0, 0], ["N", "6c", 0, 0, 0.2464], ["N", "18h", 0.1648, 0.8352, 0.0852]]}}, "values": {"formation_energy_eV_per_atom": -1.551, "energy_above_hull_meV_per_atom": 2, "cohesive_energy_eV_per_atom": 5.62, "band_gap_eV": 0.0, "states_at_fermi_level_per_eV_per_atom": 0.88, "unenhanced_sommerfeld_coefficient_mJ_per_K2_per_mol_of_atoms": 2.09, "density_g_per_cm3": 9.94, "volume_Å3_per_atom": 16.1, "magnetic_order": "antiferromagnetic", "kind_of_order_is_decided_in_this_method": true, "net_moment_μB_per_formula_unit": 0.0, "dimensions_of_bonding": 3, "is_polar": false, "nearest_neighbours_Å": {"Ce–N": 2.49, "Am–N": 2.55}, "neighbours": {"Ce1": "6 N at 2.51 Å, 6 Am at 3.57 Å and 6 Ce at 3.57 Å [CeN₆ octahedron]", "Ce2": "6 N at 2.54 Å, 6 Ce at 3.57 Å and 6 Am at 3.57 Å [CeN₆ octahedron]", "Ce3": "6 N (4 at 2.49 and 2 at 2.50 Å), 8 Ce at 3.57 Å and 4 Am at 3.57 Å [CeN₆ octahedron]", "Am": "6 N (2 at 2.55 and 4 at 2.57 Å), 4 Am at 3.57 Å and 8 Ce at 3.57 Å [AmN₆ octahedron]", "N1": "3 Ce at 2.50 Å and 3 Am at 2.55 Å", "N2": "4 Ce (2 at 2.49, 1 at 2.51 and 1 at 2.54 Å) and 2 Am at 2.57 Å"}, "lowest_mixture_of_other_formulas": [{"formula": "CeAmN2", "space_group": "R-3m", "share_of_atoms": 0.75, "formation_energy_eV_per_atom": -1.504, "structure_is_by_analogy": true}, {"formula": "CeN", "space_group": "Fm-3m", "share_of_atoms": 0.25, "formation_energy_eV_per_atom": -1.7, "structure_is_from": "the Materials Project"}], "energy_above_that_mixture_meV_per_atom": 2}, "notes_on_the_results": {"notes": ["Through their 6 N, Ce1 and Ce2 each share edges with 6 Ce and 6 Am, and corners with 6 Ce (Ce–N–Ce 177°). Through its 6 N, Ce3 shares edges with 8 Ce and 4 Am, and corners with 6 Am. Through its 6 N, Am shares edges with 8 Ce and 4 Am, and corners with 6 Ce.", "The relaxed crystal is itself among the listed phases, one built by analogy with a form of Ce₅Sm₃N₈.", "In its magnetic order, a distortion shifts atoms by up to 0.01 Å, which is averaged out in the structure that is given.", "Spin–orbit coupling, which is left out, splits the 5f bands of americium, and DFT can miss strong correlation in them, so the real states at the Fermi level may be quite different.", "Its bands and formation energy have no values with spin–orbit coupling, since the run with it ended with other moments than the run without, which may or may not be the coupling's doing. Those runs have no gap, with the coupling or without it."]}, "run_times": {"relaxation_and_ground_state": ["r²SCAN single point, 8 runs (16 atoms, spin-polarised): from 78 s to 5.4 min (both of those: 5×5×5 k-mesh, light settings) on 4 vCPUs (Intel Xeon), summing to 27 min.", "r²SCAN single point, 44 runs (spin-polarised): from 50 s (16 atoms, 5×5×5 k-mesh, light settings) to 9.2 min (32 atoms, 64 k-points, light settings) on 16 vCPUs, summing to 96 min.", "r²SCAN relaxation, 2 runs (spin-polarised): 4.4 min (16 atoms, 196 k-points, 7 steps) and 10 min (32 atoms, 108 k-points, 9 steps) on 16 vCPUs (Intel Xeon).", "r²SCAN single point with band energies (32 atoms, 196 k-points, bands at 68 k-points, spin-polarised): 16 min on 16 vCPUs (Intel Xeon).", "r²SCAN single point with density of states (32 atoms, 32 k-points, 256-point k-mesh for the density of states, spin-polarised): 10 min on 16 vCPUs (Intel Xeon).", "r²SCAN+SOC single point with density of states (32 atoms, 32 k-points, 256-point k-mesh for the density of states): 48 min on 16 vCPUs (Intel Xeon).", "Together these used 51 vCPU-hours."]}}